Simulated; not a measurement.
{"formula": "Ba2ZnBi2", "space_group": "Ibam", "property": "point defect", "of": {"defect": "Bi on Zn's site"}, "method": {"name": "HSE06 supercell at one k-point, with the atoms held where r²SCAN+rVV10 left them after a search in PBEsol, and corrected for its size", "program": "VASP 6.6.1, with our DFT code for the band gap and the permittivities, and pydefect 0.10.1 for the correction"}, "notes": ["Charges from +3 to −3 were calculated, in a supercell of 50 atoms whose images lie 13.4 Å apart. There, at one mean-value k-point, away from Γ, VASP relaxed 25 defect structures with PBEsol, and then, with r²SCAN+rVV10, the best at each charge that the defect held. A relaxation stops, often at its first step in the second functional, once it is predicted to gain under 4 meV more in the first or 8 meV in the second, and that gain is counted. One that runs out of steps may have up to 50 meV left. The size correction (after Kumagai and Oba) uses a static permittivity of 17 to 26 by axis.", "The remaining notes are on the crystal's structure and ground state.", "Without spin–orbit coupling, the gap in r²SCAN+rVV10 of a compound of Pb, Bi or Po can be far wider than the real one, as it is in PbTe and Bi₂Te₃.", "With spin–orbit coupling a gap in r²SCAN+rVV10 is usually too narrow, so it needn't be nearer the real one than the gap without."], "caution": "Some of these results are doubtful; see the notes after them.", "values": {"host_band_gap_eV": 0.55, "stable_charges": [1, -1], "transition_levels": [{"charges": "+1/-1", "above_valence_band_eV": 0.24, "below_conduction_band_eV": 0.31}]}, "structure": {"cell": {"a": 7.299, "b": 14.372, "c": 7.096}, "sites": [["Ba", "8j", 0.207, 0.3647, 0], ["Zn", "4a", 0, 0, 0.25], ["Bi", "8j", 0.2088, 0.1129, 0]], "relaxed_in": "r²SCAN+rVV10", "starting_structure": "a measured one from the Crystallography Open Database"}, "ground_state": {"method": "r²SCAN+rVV10", "program": "our DFT code", "energy_above_hull_meV_per_atom": 0, "magnetic_order": "none"}, "notes_on_the_results": {"notes": ["VASP then ran HSE06 on four of the defect's structures and on the perfect cell, with the atoms held. Those are the states that were stable in r²SCAN or might become so, and the hybrid hasn't tested any other charge. The valence-band top is the perfect cell's highest level, moved by r²SCAN's step from its k-point to the true top, and the gap of 0.6 eV is HSE06's by our DFT code. Spin–orbit coupling is left out, and may narrow that gap by up to about 1 eV.", "As the Fermi level rises through the gap, the defect's charge goes from +1 to −1. (+1/−1) lies 0.24 eV above the valence-band top and 0.31 eV below the conduction-band bottom. It takes more than one electron at once (negative U), and there the charge 0 lies 0.17 eV higher.", "Counting from the valence-band top, the study from r²SCAN+rVV10's energies, in the same gap, has (+1/−1) at 0.23 eV.", "At a charge of +1, it has 4 Bi at 3.06 Å, 4 Ba at 3.53 Å and 2 Zn at 3.60 Å, where Zn had 4 Bi at 2.85 Å, 4 Ba at 3.39 Å and 2 Zn at 3.55 Å. At a charge of −1, it has 2 Bi at 2.95 Å and 4 Ba at 3.27 to 3.38 Å, where Zn had 4 Bi at 2.85 Å and 4 Ba at 3.39 Å (of which 2 Ba are now 5.50 to 5.53 Å away and 2 Bi are now 5.32 to 5.39 Å away), and lies 3.0 Å off the site.", "Not every starting structure settled in the search for a distortion that traps a hole at a charge of −1, so a lower state at a charge of 0 may have been missed.", "At a charge of −1 it has moved so far that it is really an interstitial beside a vacancy. Only the nearest neighbours are listed, so longer bonds may be left out.", "The remaining notes are on the crystal's structure and ground state.", "Spin–orbit coupling takes the ground state's density of states at the Fermi level from 0.00 to 0.07 per eV per atom."], "on_the_method": {"known_error": "This sort of defect wasn't checked systematically, but donors' levels deeper than 0.1 eV were 0.3 eV from measured ones on average, and anion vacancies' 0.5 eV."}}, "run_times": {"this_property": ["Our DFT code, r²SCAN single point, 2 runs (10 atoms): 9 s (32 k-points) and 12 s (120 k-points) on 4 vCPUs (AMD EPYC).", "Our DFT code, r²SCAN single point with band energies (10 atoms, 72 k-points, bands at 80 k-points): 10 s on 16 vCPUs (AMD EPYC).", "Our DFT code, r²SCAN single point with band energies (10 atoms, 72 k-points, bands at 22 k-points): 17 s on 4 vCPUs (AMD EPYC).", "Our DFT code, HSE06 single point with band energies (10 atoms, 48 k-points, bands at 2 k-points): 96 s on 16 vCPUs (Intel Xeon).", "Our DFT code, r²SCAN single point with band energies (10 atoms, 48 k-points, bands at 4 k-points): 13 s on 4 vCPUs (Intel Xeon Platinum 8488C).", "Our DFT code, r²SCAN DFPT Γ-point phonons, permittivity and Born charges with their ground state (10 atoms, 120 k-points, 7×7×7 k-mesh for the density and further k-points of its own for the field's response): 11 s on one H100 GPU.", "pydefect, finite-size charge corrections, 29 runs: 2 to 4 s each on 4 vCPUs, summing to 75 s.", "Its runs, timed or not, include those on the perfect crystal, and the semilocal search for the defect's structures."]}}